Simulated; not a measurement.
{"formula": "K2ThMo3O12", "space_group": "C2/c", "property": "refractive index and optical absorption", "method": {"name": "r²SCAN by independent particles, moved to HSE06's gap, without excitons, local fields, phonons or spin–orbit coupling", "program": "dft", "known_error": "In our tests on 54 crystals with direct gaps over 1.2 eV, it missed the refractive index measured below the gap by 3% on average, while Abbe numbers were about a quarter too high, and absorption near the edge was often only half the measured."}, "notes": ["The onsets share the error of HSE06's gap. In our tests on 35 oxides of early transition metals to which it gave over 4 eV, HSE06's gap was always wider than the measured one, mostly an edge of absorption, by 1.0 eV on average.", "Coordinates of k are in the reciprocal axes of the conventional cell.", "The remaining notes are on the crystal's structure and ground state.", "In a wide-gap oxide of Ti, V, Nb, Ta, Mo or W, the gap in r²SCAN is typically 0 to 15% below the measured edge of absorption, by our tests."], "caution": "The crystal's structure or ground state is in some doubt; see the notes after the results.", "values": {"refractive_index_at_long_wavelengths": 1.97, "electronic_permittivity": 3.88, "refractive_index_at_589_nm": 2.02, "refractive_index_at_589_nm_by_polarisation": {"along b": 2.0, "at 41° from c": 2.02, "at 26° from a": 2.03}, "birefringence_at_long_wavelengths": 0.028, "birefringence_at_589_nm": 0.031, "abbe_number": 29, "onset_of_direct_absorption_at_1_per_μm_eV": 5.06, "onset_above_band_gap_eV": 0.02, "onset_of_direct_absorption_at_10_per_μm_eV": 5.4, "direct_absorption_at_589_nm_per_μm": 0, "efficiency_of_an_ideal_solar_cell_0.5_μm_thick_by_direct_absorption_percent": 0.0}, "structure": {"cell": {"a": 17.741, "b": 12.122, "c": 5.371, "beta": 105.65}, "sites": [["K", "8f", 0.1676, 0.1221, 0.4225], ["Th", "4e", 0, 0.3714, 0.25], ["Mo", "4e", 0, 0.8571, 0.25], ["Mo", "8f", 0.1562, 0.3898, 0.8973], ["O", "8f", 0.0424, 0.2272, 0.5405], ["O", "8f", 0.0734, 0.0606, 0.9346], ["O", "8f", 0.074, 0.4604, 0.6516], ["O", "8f", 0.1084, 0.3121, 0.0971], ["O", "8f", 0.2062, 0.3009, 0.7509], ["O", "8f", 0.2229, 0.4729, 0.1115]], "relaxed_in": "r²SCAN", "starting_structure": "a measured one from the Crystallography Open Database"}, "ground_state": {"method": "r²SCAN", "program": "dft", "energy_above_hull_meV_per_atom": 0, "magnetic_order": "none"}, "notes_on_the_results": {"notes": ["Every transition is moved up by 1.05 eV, which makes the least direct gap 5.06 eV, as in HSE06. That is also its band gap, to within 0.02 eV.", "The transition across r²SCAN's least direct gap, at the zone-boundary point k = (0.5, 0.5, 0), is weak: its Kane energy 2|p|²/m is 0.16 eV, as a mean over polarisations. The first transition at that point whose mean Kane energy is 1 eV or more lies 0.54 eV higher.", "Some polarisation reaches 1 per μm at 5.06 eV, and at 5.28 eV all of them do, a spread of 0.21 eV. The first polarisation lies along b and the last at 46° from c, 90° apart.", "Up to 12 eV, the mean ε₂, smoothed by 0.1 eV, has peaks of 5.8 at 6.0 eV and 5.2 at 9.6 eV.", "The remaining notes are on the crystal's structure and ground state.", "Learned potentials relaxed some other structures of this formula and put them higher, and DFT didn't calculate them, so one may still be lower."]}, "run_times": {"this_property": ["HSE06 single point with band energies (36 atoms, 12 k-points, bands at 6 k-points): 45 s on 16 vCPUs (AMD EPYC).", "r²SCAN single point with independent-particle optics (36 atoms, 36 k-points, 313 bands, k·p interpolation between the k-points): 62 s on 16 vCPUs (AMD EPYC).", "r²SCAN single point with independent-particle optics (36 atoms, 36 k-points, 1 k-point for the optics, 119 empty bands): 31 s on 16 vCPUs (AMD EPYC).", "Together these used 37 vCPU-minutes."]}}